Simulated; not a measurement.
{"formula": "Sr2CaSi6", "space_group": "P6/mmm", "property": "plasma frequency and Fermi velocity", "method": {"name": "r²SCAN", "program": "The DFT code and BoltzTraP2 26.3.1", "known_error": "In our tests on 28 metals, its plasma frequencies missed the measured ones by 13% in the median and were mostly too high, most of all in the magnets Fe and FeSn, at 1.7 and 2.6 times the measured."}, "notes": ["BoltzTraP2 interpolated the bands from 231 irreducible k-points. The sums over the Fermi surface are at 300 K, without spin–orbit coupling. The plasma frequency is Drude's, unscreened. All electrons are taken to have one mean free path λ, which isn't calculated. Correlations that make electrons heavier are left out."], "structure": {"cell": {"a": 7.068, "c": 4.562}, "sites": [["Sr", "2c", "1/3", "2/3", 0], ["Ca", "1a", 0, 0, 0], ["Si", "6k", 0.3318, 0, 0.5]], "relaxed_in": "r²SCAN", "starting_structure": "a calculated one from the Alexandria database"}, "values": {"plasma_frequency_eV": 5.43, "rms_fermi_velocity_1e5_m_per_s": 6.63, "resistivity_times_mean_free_path_1e-16_ohm_m2": 11.9, "lowest_plasma_frequency_eV": 3.12, "highest_plasma_frequency_eV": 6.28, "resistivity_times_mean_free_path_along_best_axis_1e-16_ohm_m2": 9.03, "resistivity_times_mean_free_path_along_worst_axis_1e-16_ohm_m2": 31.8}, "ground_state": {"method": "r²SCAN", "program": "dft", "energy_above_hull_meV_per_atom": 84, "magnetic_order": "none"}, "notes_on_the_results": {"notes": ["The plasma frequency is 6.28 eV in the ab plane and 3.12 along c, with a root mean square of 5.43. On their own k-mesh, these sums have 0.56 states per eV and atom at the Fermi level.", "The resistivity times λ is 9.03 × 10⁻¹⁶ Ω m² in the ab plane and 31.8 along c, with a harmonic mean of 11.9."]}, "run_times": {"this_property": ["r²SCAN single point with band energies (9 atoms, 324 k-points, bands at 48 k-points): 13 s on 4 vCPUs (AMD EPYC).", "r²SCAN single point with band energies, 4 runs (9 atoms, 324 k-points): from 5 s (bands at 112 k-points) to 10 s (bands at 320 k-points) on 16 vCPUs (AMD EPYC), summing to 31 s.", "BoltzTraP2, band interpolation and Boltzmann transport, 3 runs (9 atoms, 6 bands): from 8 s (48 irreducible k-points) to 11 s (231 irreducible k-points) on 4 vCPUs (AMD EPYC), summing to 29 s.", "Together these used 11 vCPU-minutes."]}}